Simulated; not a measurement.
{"material": "amorphous Si₆₂Al₂₀B₁₂P₆ oxide", "nominal_atomic_percent": {"Al": 6.97, "B": 4.18, "O": 65.16, "P": 2.09, "Si": 21.6}, "how_its_cells_were_made": "The learned potential PET-MAD-S 1.6 cooled 6 melts of about 101 atoms (starting temperature 4300 to 4500 K) at 120 K/ps, with its pressure corrected to DFT's, to 45% of their starting temperature, and then to 300 K in a few ps. VASP, in r²SCAN+rVV10 without spin, then relaxed each glass's atoms and volume at 0 K. Springs kept the hot anions from pairing. So fast a quench leaves more disorder than a real glass has, and the composition may really crystallise or unmix.", "cell": "Number 4 of 6. One cell's values scatter about the glass's.", "atoms_in_the_cell": {"Al": 7, "B": 4, "O": 68, "P": 3, "Si": 22}, "structure": {"method": "A learned potential's quench, last relaxed in r²SCAN+rVV10 by our DFT code.", "cubic_cell_side_angstrom": 11.62, "positions_angstrom": {"Al": [[5.49, 11.46, 1.55], [6.86, 6.25, 10.88], [3.28, 0.73, 9.03], [3.58, 5.22, 6.25], [3.88, 4.26, 3.74], [0.88, 4.77, 4.6], [6.49, 4.09, 5.59]], "B": [[1.91, 10.9, 2.69], [2.04, 9.47, 0.57], [2.2, 5.43, 11.06], [7.26, 1.3, 4.93]], "O": [[7.08, 3.54, 2.21], [10.4, 8.2, 7.59], [3.74, 6.91, 6.32], [3.78, 0.0, 10.57], [11.18, 10.69, 7.19], [11.15, 10.77, 9.78], [5.21, 9.86, 0.48], [5.14, 5.03, 2.7], [6.98, 2.46, 5.55], [1.17, 10.22, 3.62], [5.2, 8.2, 2.61], [2.11, 2.13, 0.71], [2.23, 4.53, 7.48], [11.06, 7.71, 10.19], [11.23, 5.32, 3.24], [4.06, 9.06, 4.71], [6.84, 3.67, 8.87], [1.86, 4.7, 0.54], [2.98, 4.91, 10.06], [2.89, 9.2, 11.16], [2.57, 5.11, 4.62], [7.49, 1.98, 10.67], [7.14, 0.1, 5.54], [6.82, 5.23, 6.81], [7.31, 6.07, 2.05], [7.71, 1.32, 3.6], [11.32, 3.84, 8.19], [8.72, 9.83, 6.39], [9.21, 0.04, 10.95], [5.38, 10.75, 3.1], [11.51, 0.82, 0.06], [9.33, 3.76, 9.95], [0.15, 5.3, 6.03], [2.44, 10.28, 1.58], [4.73, 4.19, 5.3], [6.73, 9.2, 4.7], [9.44, 7.27, 2.44], [0.36, 3.4, 10.58], [4.47, 0.08, 7.94], [1.03, 9.05, 8.6], [6.22, 9.85, 7.17], [4.43, 1.15, 1.47], [1.71, 8.4, 5.51], [0.6, 6.39, 8.34], [8.46, 6.89, 0.03], [6.43, 6.29, 9.22], [11.41, 3.34, 1.46], [4.94, 9.52, 9.44], [9.46, 3.33, 3.27], [2.18, 0.59, 2.87], [10.85, 9.15, 5.11], [5.7, 7.24, 0.11], [4.56, 4.7, 7.97], [7.18, 4.99, 4.22], [8.84, 1.83, 1.26], [3.23, 2.96, 2.93], [7.02, 0.03, 0.81], [1.78, 6.72, 10.93], [1.71, 0.08, 8.57], [11.34, 6.57, 0.93], [0.36, 7.74, 3.3], [10.56, 1.53, 9.41], [7.18, 4.59, 11.27], [0.41, 3.18, 4.09], [3.58, 9.35, 7.22], [0.81, 8.87, 0.57], [7.45, 8.55, 1.58], [3.25, 2.49, 8.96]], "P": [[8.23, 7.22, 1.48], [10.69, 0.41, 10.55], [6.64, 4.89, 2.82]], "Si": [[8.09, 0.94, 0.12], [3.03, 1.69, 1.98], [7.72, 3.51, 10.22], [7.2, 10.16, 5.94], [8.28, 2.44, 2.62], [4.81, 10.15, 7.91], [3.26, 4.03, 8.76], [4.18, 10.1, 10.73], [1.04, 3.27, 0.42], [11.01, 3.61, 2.96], [6.22, 5.04, 8.26], [5.36, 9.33, 3.82], [0.45, 7.49, 11.42], [5.79, 8.43, 1.14], [10.27, 9.49, 6.58], [0.66, 8.92, 4.4], [11.57, 7.84, 8.65], [10.77, 3.15, 9.55], [0.57, 10.62, 8.48], [3.29, 8.39, 5.97], [11.03, 6.77, 2.47], [0.58, 5.02, 7.52]]}}, "density": {"method": "The volume that VASP's r²SCAN+rVV10 gave after the learned potential's quench.", "known_error": "It was 4% from the measured density (root mean square) in 45 oxide glasses and dense films.", "g_per_cm3": 2.15}, "thermal_conductivity": {"method": "Calculated by the harmonic theory of Allen and Feldman, in r²SCAN+rVV10 without spin, by our plane-wave PAW DFT code. That relaxed the cell's atoms again at its volume, to 0.003 eV/Å, and found its force constants by perturbation theory, at 500 eV and Γ. They were interpolated to 4×4×4 wavevectors, with the long-ranged forces of the Born charges. A mode's diffusivity sums its couplings to the others by the heat flux, and we gave that sum's delta function a Gaussian's standard deviation of 1.5 meV, which is four spacings of the lower half of the modes. The modes have Bose–Einstein statistics, and the structure is frozen at every temperature. Anharmonicity, the long free paths of sound waves, any electrons' heat and a film's interfaces are left out.", "known_error": "It usually reads low, and it failed its check on films. For about 55 bulk oxide glasses at room temperature, it gave a median 0.8 of the measured value, and 0.65 to 1.1 for eight in ten. About a quarter of those were measured as diffusivities, which we multiplied by our own heat capacities. For 19 oxide and nitride films the median was 0.8 too, but that range was 0.5 to 1.6, and it predicted the changes between one laboratory's films no better than assuming none. In–Zn and In–Ga–Zn oxides read 0.45 to 0.75, and no oxide of Hf or Zr could be checked. Other temperatures are nearly unchecked, and the cold values can be much lower still, as Si₃N₄'s was at 100 K.", "at_300_k_w_per_m_k": 0.818, "along_x_y_and_z_at_300_k_w_per_m_k": [0.828, 0.72, 0.907], "by_temperature_w_per_m_k": {"100 K": 0.414, "150 K": 0.568, "200 K": 0.677, "250 K": 0.757, "300 K": 0.818, "400 K": 0.903, "500 K": 0.957, "600 K": 0.993}}, "dielectric_response": {"method": "Perturbation theory in r²SCAN+rVV10 by our DFT code, on a shifted 2×2×2 mesh, with the ions' part from the harmonic modes at Γ. One soft mode can dominate that part in a cell.", "known_error": "These weren't themselves checked against measurements. In 356 oxide cells both constants were a median 2% above those of a method in VASP, whose static constant erred by about 25% against measured oxides. That one was 1.6 to 1.8 times too high for five of nine films with much La or Zr, and only 0.4 to 0.6 of the four highest measured constants, those of Nb₂O₅, SrTa₂O₆, LaLuO₃ and a bismuth borate.", "electronic_dielectric_constant": 2.13, "static_dielectric_constant": 3.92, "mean_born_charges_e": {"Al": 2.63, "B": 2.27, "O": -1.59, "P": 3.46, "Si": 3.19}}, "run_times": ["r²SCAN+rVV10 relaxation, perturbation theory with a field and Allen–Feldman sums in our DFT code (104 atoms): 441 s on 16 vCPUs (AMD EPYC)."]}